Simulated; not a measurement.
{"material": "amorphous SiO₂/largely crystalline HfO₂ with an oxide layer of 75% Mg and 25% Sc", "family": "dipole layers between amorphous silica and largely crystalline hafnia", "design": {"dopant": "Mg", "codopant": "Sc", "share": 25}, "added_cations_1e14_per_cm2": {"Mg": 5.44, "Sc": 1.81}, "method": "Learned potentials made this structure. NEP89 quenched the two films, and PET-MAD relaxed them, and then, with every mass set to 25 u, melted the middle of the stack at 5000 K, held it at 3200 K for 4.5 ps, cooled it to 1400 K in 9 ps and then to 100 K, and relaxed it. r²SCAN at 500 eV (PAW, Γ point, dipole correction) then relaxed it for up to 12 steps, towards 0.12 eV/Å. Atoms tagged 0 stayed where the potentials put them, and those tagged 2 moved as one body. The undoped stacks' and crystalline oxides' values were calculated beforehand in the DFT code, with the same PAW files. A threshold shift is the vacuum step of a blank, which is the same stack with a layer of HfO₂, less this stack's.", "check_against_measurements": "This method missed its check: for six elements, differences between mean shifts were 0.32 V off, where 0.25 was allowed and predicting no change gives 0.44. That supports a large change's direction, and not its size. The other quantities are unchecked. Measured with Sc alone, in other stacks: −0.05 V for a whole film of its oxide, with fixed charge taken out (Adachi et al., ECS Transactions 11(4), 157, 2007).", "limits": "There is no silicon channel, gate metal or fixed charge, and the layer was put at the interface by hand. The potentials have no explicit long-range electrostatics. PET-MAD's energies favour large dipoles more than r²SCAN's do, so it probably exaggerates differences between layers. The slab's free faces can set its gap. The melt's height is fixed by an assumed volume for each oxide, which the added thickness mostly repeats.", "note": "This is one small glass. Its step scatters from glass to glass by 0.6 to 1.2 V, depending on the layer, so only the mean of many is a prediction. A state's shares are as the DFT code divides it among the atoms, and another division would give other shares.", "zero_of_the_shifts": "The blank only adds HfO₂ to HfO₂, which should shift nothing, yet its vacuum step lies 0.26 ± 0.05 V from that of the stack with no layer, for an unknown cause. So the zero of these shifts is unsure by about that much, and those from the blank were mostly more negative than the measured ones.", "threshold_shift_of_all_cells_V": {"mean": -0.385, "standard_error": 0.079, "cells": 128, "mean_from_the_stack_with_no_layer": -0.121}, "r2SCAN": {"vacuum_step_hafnia_less_silica_eV": -1.767, "slab_gap_eV": 4.202, "highest_filled_state_shares": {"O": 0.93, "Si": 0.04, "Hf": 0.0, "Mg": 0.03, "Sc": 0.0}, "lowest_empty_state_shares": {"O": 0.45, "Si": 0.01, "Hf": 0.48, "Mg": 0.05, "Sc": 0.02}, "threshold_shift_V": 0.472, "largest_force_left_eV_per_angstrom": 0.136, "dopants": {"Mg": {"effective_coordination_number": 3.77, "oxygen_bond_angstrom": 1.99, "share_of_its_oxygens_on_Si": 0.55, "share_of_its_oxygens_on_Hf": 0.5}, "Sc": {"effective_coordination_number": 4.83, "oxygen_bond_angstrom": 2.051, "share_of_its_oxygens_on_Si": 0.7, "share_of_its_oxygens_on_Hf": 0.5}}, "Si_O_Si_bridges": 39, "oxygens_on_one_Si": 18, "O_O_bonds": 0}, "structure_from_the_learned_potentials": {"cell_angstrom": [10.5, 10.5, 28.0], "elements": "O O Si O O O O Si O O O Si O O O Si O Si Si O O O O O O O Si O Si Si O O O Si O O Si O Si O Si O O O O Si O O Si O Si O O O O Si O O Si O O Si Si O O Si Si O Si Si O O O O Hf O O O O O O O O O Hf Hf O Hf Hf O O Hf O Hf O O O Hf O Hf Hf O O O O O O Hf Hf O O O Hf Hf O O Hf O Hf O O Hf O O O Hf O O O O Hf Hf O Hf O O O Hf O O O O Hf Hf Mg O Mg Sc O Mg Sc O O O Mg O O Mg O Mg O", "tags": "10001001100001100100101100100110101011111001100111110011100001001111001122121112221222121112211211212121222122111212121122221221111222112111212111111111111111111", "positions_angstrom": [[6.509, 9.204, 9.816], [10.329, 9.98, 5.418], [3.38, 1.358, 6.121], [6.757, 5.049, 8.315], [0.753, 9.359, 9.927], [6.169, 8.656, 5.618], [4.841, 9.188, 7.8], [2.812, 8.718, 17.181], [2.858, 7.072, 11.866], [3.032, 5.545, 5.193], [8.821, 7.913, 5.494], [7.364, 7.682, 6.161], [7.902, 3.769, 6.346], [8.503, 7.523, 10.26], [3.006, 2.293, 10.394], [0.332, 0.782, 6.236], [10.494, 8.426, 7.526], [4.025, 2.094, 9.166], [10.331, 9.633, 8.615], [9.469, 2.91, 8.342], [8.786, 4.005, 10.788], [4.723, 3.605, 8.942], [6.254, 4.727, 10.864], [4.803, 0.706, 9.749], [10.488, 4.592, 6.638], [1.016, 7.548, 5.227], [8.64, 2.721, 9.769], [3.54, 8.05, 5.855], [9.413, 3.357, 6.781], [3.659, 8.48, 11.744], [6.3, 2.696, 15.254], [0.295, 0.471, 7.84], [7.203, 3.353, 12.862], [10.304, 8.426, 5.896], [4.764, 8.743, 12.88], [1.853, 0.997, 5.801], [9.037, 0.596, 12.152], [0.155, 0.329, 12.062], [3.084, 3.272, 13.669], [2.491, 4.476, 12.524], [5.997, 2.601, 13.647], [9.912, 2.078, 5.914], [6.963, 6.157, 5.858], [7.065, 2.666, 9.35], [1.086, 4.683, 9.161], [3.625, 4.202, 5.959], [1.872, 6.428, 7.358], [8.838, 1.438, 10.758], [7.824, 8.488, 9.2], [4.069, 8.682, 10.21], [6.197, 4.038, 9.415], [8.135, 9.722, 12.336], [3.558, 1.579, 7.728], [3.666, 2.724, 5.269], [6.194, 8.96, 15.255], [5.052, 9.618, 9.332], [2.66, 3.724, 15.15], [4.324, 0.111, 5.654], [2.386, 6.914, 5.875], [5.187, 4.408, 6.326], [7.48, 7.823, 7.761], [0.935, 9.546, 11.52], [4.714, 9.126, 6.199], [2.556, 3.998, 7.182], [8.881, 1.35, 13.582], [7.588, 4.536, 11.818], [2.759, 6.013, 13.107], [0.634, 1.686, 16.89], [6.7, 4.818, 6.704], [1.29, 4.928, 7.594], [0.35, 8.312, 12.406], [8.783, 9.786, 8.956], [6.422, 5.864, 22.743], [1.172, 8.618, 20.982], [4.538, 0.626, 18.713], [1.163, 5.89, 20.791], [2.702, 8.387, 15.566], [1.383, 9.498, 17.486], [8.242, 4.782, 17.02], [4.676, 8.62, 20.97], [4.674, 0.645, 20.786], [6.422, 0.614, 22.738], [10.28, 9.834, 15.422], [2.919, 5.866, 22.737], [9.924, 9.738, 21.28], [8.17, 1.901, 22.375], [1.17, 4.601, 17.247], [8.171, 7.15, 22.372], [1.211, 0.763, 18.638], [2.532, 1.878, 13.207], [5.114, 7.041, 16.775], [4.672, 1.903, 22.369], [4.67, 3.369, 20.98], [6.4, 8.633, 17.284], [2.947, 4.941, 19.13], [9.921, 8.303, 22.807], [4.277, 9.56, 17.329], [8.157, 0.834, 18.648], [6.419, 8.305, 22.794], [4.772, 5.921, 18.511], [4.671, 7.155, 22.364], [0.182, 7.082, 16.32], [6.419, 3.055, 22.804], [8.441, 2.049, 16.884], [1.167, 3.366, 20.979], [9.919, 5.861, 22.743], [8.178, 8.615, 20.982], [9.826, 8.749, 17.376], [9.917, 4.485, 21.272], [9.918, 3.053, 22.8], [6.402, 7.245, 18.912], [9.888, 4.778, 19.126], [8.133, 6.141, 18.713], [2.918, 4.486, 21.272], [9.898, 10.018, 19.06], [2.925, 8.305, 22.794], [0.519, 8.102, 14.56], [9.925, 0.613, 22.752], [9.967, 3.423, 17.536], [4.78, 4.334, 17.201], [2.919, 3.054, 22.8], [2.924, 9.738, 21.269], [8.177, 0.639, 20.794], [4.673, 5.89, 20.787], [5.633, 1.118, 13.062], [1.17, 1.902, 22.372], [2.926, 0.614, 22.736], [3.03, 1.882, 18.208], [4.08, 6.14, 13.975], [6.383, 9.984, 19.064], [6.552, 3.435, 17.066], [6.422, 4.486, 21.274], [8.168, 3.362, 20.98], [1.168, 7.152, 22.371], [9.889, 2.039, 19.027], [6.244, 1.893, 18.304], [8.169, 5.889, 20.791], [1.187, 6.064, 18.668], [8.141, 9.944, 17.199], [2.88, 10.1, 19.298], [1.167, 0.643, 20.791], [2.775, 7.348, 18.121], [6.428, 9.738, 21.269], [9.726, 1.424, 15.361], [8.759, 6.242, 15.631], [4.659, 3.465, 13.364], [1.046, 4.771, 15.258], [8.795, 7.663, 12.199], [9.986, 7.29, 18.84], [2.95, 3.564, 17.158], [4.578, 7.764, 14.912], [10.078, 3.454, 15.364], [7.993, 5.871, 12.569], [8.116, 7.444, 17.041], [6.39, 9.857, 13.457], [9.206, 7.452, 14.226], [2.538, 9.727, 11.91], [1.988, 3.935, 10.607], [6.526, 4.707, 19.043], [3.72, 1.077, 11.952], [1.424, 6.265, 14.012]]}, "structure_after_r2SCAN": {"cell_angstrom": [10.5, 10.5, 28.0], "elements": "O O Si O O O O Si O O O Si O O O Si O Si Si O O O O O O O Si O Si Si O O O Si O O Si O Si O Si O O O O Si O O Si O Si O O O O Si O O Si O O Si Si O O Si Si O Si Si O O O O Hf O O O O O O O O O Hf Hf O Hf Hf O O Hf O Hf O O O Hf O Hf Hf O O O O O O Hf Hf O O O Hf Hf O O Hf O Hf O O Hf O O O Hf O O O O Hf Hf O Hf O O O Hf O O O O Hf Hf Mg O Mg Sc O Mg Sc O O O Mg O O Mg O Mg O", "tags": "10001001100001100100101100100110101011111001100111110011100001001111001122121112221222121112211211212121222122111212121122221221111222112111212111111111111111111", "positions_angstrom": [[6.479, 9.149, 9.84], [10.329, 9.98, 5.418], [3.38, 1.358, 6.121], [6.757, 5.049, 8.315], [0.81, 9.402, 9.881], [6.169, 8.656, 5.618], [4.841, 9.188, 7.8], [2.778, 9.059, 16.864], [2.823, 7.109, 11.716], [3.032, 5.545, 5.193], [8.821, 7.913, 5.494], [7.364, 7.682, 6.161], [7.902, 3.769, 6.346], [8.413, 7.386, 10.259], [2.989, 2.263, 10.338], [0.332, 0.782, 6.236], [10.494, 8.426, 7.526], [4.047, 2.091, 9.147], [10.331, 9.633, 8.615], [9.469, 2.91, 8.342], [8.767, 4.09, 10.837], [4.723, 3.605, 8.942], [6.251, 4.857, 10.856], [4.863, 0.727, 9.723], [10.488, 4.592, 6.638], [1.016, 7.548, 5.227], [8.65, 2.817, 9.773], [3.54, 8.05, 5.855], [9.413, 3.357, 6.781], [3.612, 8.51, 11.578], [6.028, 2.766, 15.112], [0.295, 0.471, 7.84], [7.13, 3.379, 12.81], [10.304, 8.426, 5.896], [4.799, 8.801, 12.611], [1.853, 0.997, 5.801], [9.04, 0.598, 12.009], [0.161, 0.384, 12.019], [3.01, 3.314, 13.471], [2.408, 4.54, 12.377], [5.868, 2.642, 13.503], [9.912, 2.078, 5.914], [6.963, 6.157, 5.858], [7.062, 2.735, 9.432], [1.038, 4.689, 9.147], [3.625, 4.202, 5.959], [1.872, 6.428, 7.358], [8.912, 1.489, 10.658], [7.8, 8.428, 9.223], [3.961, 8.728, 10.047], [6.173, 4.091, 9.439], [8.199, 9.681, 12.1], [3.558, 1.579, 7.728], [3.666, 2.724, 5.269], [6.249, 9.089, 14.865], [5.06, 9.638, 9.302], [2.581, 3.83, 14.915], [4.324, 0.111, 5.654], [2.386, 6.914, 5.875], [5.187, 4.408, 6.326], [7.48, 7.823, 7.761], [0.95, 9.615, 11.461], [4.714, 9.126, 6.199], [2.556, 3.998, 7.182], [8.646, 1.302, 13.403], [7.543, 4.608, 11.85], [2.739, 6.067, 12.971], [0.391, 1.844, 16.54], [6.7, 4.818, 6.704], [1.29, 4.928, 7.594], [0.372, 8.353, 12.289], [8.799, 9.708, 9.048], [6.317, 6.248, 22.337], [1.067, 9.002, 20.576], [4.45, 0.984, 18.309], [1.058, 6.274, 20.385], [2.691, 8.658, 15.246], [1.35, 9.844, 17.14], [8.02, 5.122, 16.581], [4.571, 9.004, 20.564], [4.569, 1.029, 20.38], [6.317, 0.998, 22.332], [10.243, 9.952, 15.098], [2.814, 6.249, 22.331], [9.82, 10.122, 20.874], [8.065, 2.285, 21.969], [1.006, 4.86, 16.8], [8.066, 7.534, 21.966], [1.14, 1.111, 18.262], [2.446, 1.914, 13.059], [5.109, 7.359, 16.417], [4.567, 2.286, 21.963], [4.566, 3.752, 20.574], [6.367, 8.951, 16.905], [2.802, 5.281, 18.691], [9.817, 8.686, 22.401], [4.244, 9.905, 16.922], [8.066, 1.203, 18.298], [6.315, 8.689, 22.388], [4.637, 6.307, 18.148], [4.566, 7.539, 21.958], [0.462, 7.468, 16.337], [6.314, 3.439, 22.398], [8.194, 2.466, 16.676], [1.063, 3.75, 20.573], [9.814, 6.245, 22.337], [8.073, 8.999, 20.576], [9.782, 9.062, 17.07], [9.812, 4.868, 20.866], [9.813, 3.437, 22.394], [6.334, 7.618, 18.529], [9.757, 5.138, 18.675], [8.048, 6.488, 18.298], [2.813, 4.87, 20.866], [9.779, 10.367, 18.686], [2.82, 8.688, 22.388], [0.62, 8.217, 14.445], [9.82, 0.996, 22.346], [9.807, 3.716, 17.125], [4.654, 4.737, 16.839], [2.814, 3.438, 22.394], [2.82, 10.121, 20.863], [8.072, 1.023, 20.388], [4.568, 6.274, 20.381], [5.546, 1.165, 12.887], [1.065, 2.285, 21.966], [2.821, 0.997, 22.33], [2.91, 2.221, 17.832], [4.078, 6.244, 13.803], [6.355, 10.33, 18.607], [6.383, 3.762, 16.818], [6.317, 4.87, 20.868], [8.063, 3.745, 20.574], [1.064, 7.536, 21.965], [9.813, 2.405, 18.686], [6.09, 2.285, 18.119], [8.064, 6.273, 20.385], [1.033, 6.426, 18.153], [8.196, 10.456, 16.65], [2.822, 10.434, 18.896], [1.062, 1.027, 20.385], [2.811, 7.702, 17.817], [6.323, 10.121, 20.863], [9.394, 1.407, 15.223], [8.101, 6.362, 14.987], [4.565, 3.503, 13.079], [0.851, 4.684, 14.799], [8.871, 7.676, 12.138], [9.829, 7.651, 18.57], [2.847, 3.963, 16.891], [4.541, 7.979, 14.591], [9.844, 3.493, 15.006], [7.886, 5.895, 12.776], [8.092, 7.796, 16.634], [6.43, 9.952, 13.111], [9.331, 7.491, 14.133], [2.541, 9.772, 11.86], [1.962, 3.885, 10.528], [6.415, 5.068, 18.675], [3.696, 1.092, 11.884], [1.414, 6.341, 13.87]]}, "run_times": ["melt and quench of 2 cells with the learned potential PET-MAD, 64 runs (161 atoms): 1,972 to 5,791 s each on 4 vCPUs (AMD EPYC, Intel Xeon).", "r²SCAN relaxation, 128 runs (161 atoms): 85 to 767 s each on 16 vCPUs (AMD EPYC, Intel Xeon).", "HSE06 single point, 4 runs (161 atoms): 411 to 1,130 s each on 16 vCPUs (AMD EPYC, Intel Xeon)."]}